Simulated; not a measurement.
{"formula": "PmTm3S6", "space_group": "P2_1/m", "property": "refractive index and optical absorption", "method": {"name": "r²SCAN by independent particles, moved to HSE06's gap, without excitons, local fields, phonons or spin–orbit coupling", "program": "our DFT code", "known_error": "We have no test with 4f electrons held in the core, and in our tests on 54 other crystals with direct gaps over 1.2 eV, it missed the refractive index measured below the gap by 3% on average."}, "notes": ["The 4f electrons of Pm and Tm are held in the core, so every transition from or to them is missing, and the real crystal can absorb light below these onsets.", "The onsets share the error of HSE06's gap. In our tests on six semiconductors with 4f electrons in the core, HSE06's gap was narrower than the measured one, mostly an edge of absorption, by 0.35 eV on average and by up to 0.6.", "The remaining notes are on the crystal's structure and ground state.", "Pm and Tm are calculated as trivalent, with their 4f electrons held in the core, so those moments and levels are left out. Their PAW files are pslibrary's, regenerated with an added f projector that was set by agreement with VASP.", "Tm's empty 4f level may really lie below the conduction band, and narrow the gap.", "The gap in r²SCAN is typically 20 to 30% too narrow, by our tests."], "caution": "Some of these results are doubtful; see the notes after them.", "structure": {"cell": {"a": 10.942, "b": 3.927, "c": 11.203, "beta": 108.91}, "sites": [["Pm", "2e", 0.0487, 0.25, 0.1951], ["Tm", "2e", 0.1614, 0.25, 0.5866], ["Tm", "2e", 0.4405, 0.25, 0.3328], ["Tm", "2e", 0.6804, 0.25, 0.0018], ["S", "2e", 0.118, 0.25, 0.9636], ["S", "2e", 0.3945, 0.25, 0.5588], ["S", "2e", 0.4775, 0.25, 0.112], ["S", "2e", 0.7351, 0.25, 0.7721], ["S", "2e", 0.8029, 0.25, 0.2512], ["S", "2e", 0.9184, 0.25, 0.5934]], "relaxed_in": "r²SCAN", "starting_structure": "a calculated one from the Alexandria database"}, "values": {"refractive_index_at_long_wavelengths": 2.5, "electronic_permittivity": 6.24, "refractive_index_at_589_nm": 2.67, "refractive_index_at_589_nm_by_polarisation": {"at 7° from a": 2.64, "along b": 2.68, "nearly perpendicular to the ab plane": 2.68}, "birefringence_at_long_wavelengths": 0.024, "birefringence_at_589_nm": 0.037, "abbe_number": null, "onset_of_direct_absorption_at_1_per_μm_eV": 2.47, "onset_above_band_gap_eV": 0.66, "onset_of_direct_absorption_at_10_per_μm_eV": 3.84, "direct_absorption_at_589_nm_per_μm": 0.045, "efficiency_of_an_ideal_solar_cell_0.5_μm_thick_by_direct_absorption_percent": 10.1}, "ground_state": {"method": "r²SCAN", "program": "our DFT code", "energy_above_hull_meV_per_atom": 0, "magnetic_order_without_4f_moments": "none"}, "notes_on_the_results": {"notes": ["Every transition is moved up by 0.47 eV, which makes the least direct gap 1.81 eV, as in HSE06. That is also its band gap.", "The transition across r²SCAN's least direct gap, at Γ, is forbidden or nearly so: its Kane energy 2|p|²/m is under 0.01 eV. The first transition at that point whose mean Kane energy is 1 eV or more lies 1.46 eV higher.", "Direct absorption that is under 1 per μm, but can still matter in a thick piece, begins at the least direct gap of 1.81 eV.", "Some polarisation reaches 1 per μm at 2.35 eV, and at 2.59 eV all of them do, a spread of 0.25 eV. The first polarisation lies at 21° from c and the last along b, 90° apart.", "Up to 9 eV, the mean ε₂, smoothed by 0.1 eV, has a peak of 9.4 at 5.7 eV.", "Light of 589 nm lies above the direct gap, so the index there is the real part of a complex one, which we haven't tested and which can change fast with the wavelength. The mean index rises by 0.1574 from 656 to 486 nm, for an Abbe number of 10.6, which doesn't count, since the crystal absorbs at or near those wavelengths.", "Sunlight (AM1.5G) offers 19.4 mA/cm² above the band gap of 1.81 eV, of which a film 500 nm thick on a mirror, with no reflection at its front, absorbs 7.4. With only the radiative loss of a perfect absorber with that gap, a film's efficiency would be 10.1%."]}, "run_times": {"this_property": ["Our DFT code, HSE06 single point with band energies (20 atoms, 48 k-points, bands at 2 k-points): 5.6 min on 32 vCPUs (Intel Xeon).", "Our DFT code, r²SCAN single point with independent-particle optics (20 atoms, 48 k-points, 205 bands, k·p interpolation between the k-points): 4.3 min on 4 vCPUs (Intel Xeon).", "Our DFT code, r²SCAN single point with independent-particle optics (20 atoms, 48 k-points, 1 k-point for the optics, 70 empty bands): 43 s on 4 vCPUs (Intel Xeon).", "Together these used 3.3 vCPU-hours."]}}